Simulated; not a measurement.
{"formula": "PrMgSn", "space_group": "Pnma", "property": "orbital make-up of the electronic states", "method": {"name": "r²SCAN, with Löwdin's projections of the states", "program": "our DFT code", "known_error": "In our tests on 61 crystals, our DFT code and VASP agreed within 0.05 eV on a centre and 1 point on a share nine times in ten, but another choice of orbitals often changes a share by 10 to 60% of itself, and typically moves a centre by 0.1 eV, or by 0.3 for an early metal's d and 0.7 for a metal's p."}, "notes": ["Our DFT code projects the states on free atoms' orbitals, made orthogonal by Löwdin's method, and our own script averages over energy, so counts and shares are approximate.", "A shell's centre is the mean energy of the middle 80% of its filled states, over all its element's atoms, and its marks are the means around their 10% and 90% points. Its count includes its share of the bonds, so a formally empty shell has one too.", "Energies are from the Fermi level, and states are counted down to −17 eV. A shell may have gaps between its marks, so its centre is a mean and needn't be a level. Weight in a distant band can pull a mark far out, and the centre too.", "Densities of states are of both spins, and are converged to about 5%, except beside narrow peaks and in dips. Those at the Fermi level are averaged over about 0.1 eV, so beside a steep edge they take in its tail.", "The rest of the states lies in shells that aren't named, such as most elements' outer s, or in no orbital, as between the atoms. Most metals' empty p shells aren't projected on, so their neighbours' counts and shares take in part of that weight.", "The d shell of Pr is wide enough to take in part of the neighbours' states, so its weight in the filled states and at the Fermi level can be too high.", "These states are calculated without spin–orbit coupling, which would split Sn 5p.", "The remaining notes are on the crystal's structure and ground state.", "A real form can lie above another if it is made at high pressure or temperature. DFT can also misrank two forms, as r²SCAN puts rutile above anatase, and hcp Co above bcc.", "Pr is calculated as trivalent, with its 4f electrons held in the core, so their moment and levels are left out. Its PAW file is pslibrary's, regenerated with an added f projector that was set by agreement with VASP.", "The ground state's values with spin–orbit coupling are our DFT code's without it, plus the changes that VASP finds in r²SCAN, since our DFT code can't add it with our PAW files that hold 4f electrons in the core.", "r²SCAN can give a metal moments that are too large, or that the real one lacks, and can choose the wrong order."], "caution": "The crystal's structure or ground state is in some doubt; see the notes after the results.", "structure": {"cell": {"a": 7.833, "b": 4.631, "c": 9.085}, "sites": [["Pr", "4c", 0.0197, 0.25, 0.178], ["Mg", "4c", 0.1526, 0.25, 0.5656], ["Sn", "4c", 0.2746, 0.25, 0.8832]], "relaxed_in": "r²SCAN", "starting_structure": "a calculated one from the Materials Project"}, "values": {"filled_shells": {"Pr 5d": {"electrons_per_atom": 2.4, "centre_eV": -1.78, "lower_mark_eV": -5.5, "upper_mark_eV": -0.3}, "Sn 5s": {"electrons_per_atom": 1.5, "centre_eV": -7.73, "lower_mark_eV": -8.4, "upper_mark_eV": -5.6}, "Sn 5p": {"electrons_per_atom": 3.6, "centre_eV": -2.3, "lower_mark_eV": -4.0, "upper_mark_eV": -1.2}}, "states_at_the_fermi_level_per_eV_per_atom": 0.45, "mean_states_per_eV_per_atom_in_ranges_from_the_fermi_level": {"−1.5 to 0 eV": 0.44, "−0.3 to 0 eV": 0.42, "0 to 0.3 eV": 0.44, "0 to 1.5 eV": 0.57}, "shares_at_the_fermi_level_percent": {"Pr 5d": 70, "Sn 5p": 11, "Sn 5s": 1, "the rest": 18}, "states_at_the_fermi_level_per_eV_per_atom_of_its_element": {"Pr 5d": 0.96, "Sn 5s": 0.012, "Sn 5p": 0.14}}, "ground_state": {"method": "r²SCAN", "program": "our DFT code", "energy_above_hull_meV_per_atom": 22, "magnetic_order_without_4f_moments": "ferromagnetic"}, "notes_on_the_results": {"notes": ["Within 1.5 eV of the Fermi level the density of states, per eV and atom and averaged over about 0.1 eV, is highest (0.92) at the lower end of that range. Within 1.5 eV of the Fermi level it is lowest (0.34) at −0.65 eV.", "The remaining notes are on the crystal's structure and ground state.", "The crystal lies 22 meV per atom above another structure of this formula, one from the Materials Project in space group I4/mmm."]}, "run_times": {"this_property": ["Our DFT code, r²SCAN single point with density of states (12 atoms, 160 k-points, 1,008-point k-mesh for the density of states, spin-polarised): 90 s on 16 vCPUs (AMD EPYC)."]}}